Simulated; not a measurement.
{"formula": "P", "space_group": "P-1", "property": "point defect", "of": {"defect": "interstitial Li"}, "method": {"name": "r²SCAN+rVV10 supercell at one k-point, searched from several starting structures in PBEsol, corrected for its size, and set against HSE06's band edges", "program": "VASP 6.6.1, with our DFT code for the band edges and the permittivity, and pydefect 0.10.1 for the correction"}, "notes": ["Charges from +1 to −1 were calculated, in a supercell of 84 atoms whose images lie 12.4 Å apart. There, at one mean-value k-point, away from Γ, VASP relaxed eight defect structures with PBEsol, and then, with r²SCAN+rVV10, the best at each charge that the defect held. A relaxation stops, often at its first step in the second functional, once it is predicted to gain under 4 meV more in the first or 8 meV in the second, and that gain is counted. One that runs out of steps may have up to 50 meV left. The size correction (after Kumagai and Oba) uses a static permittivity of 6.2 to 10.4 by axis.", "The remaining notes are on the crystal's structure and ground state.", "The gap in r²SCAN+rVV10 is typically 20 to 30% too narrow, by our tests."], "caution": "Some of these results are doubtful; see the notes after them.", "values": {"host_band_gap_eV": 2.34, "stable_charges": [1, 0], "transition_levels": [{"charges": "+1/0", "above_valence_band_eV": 2.25, "below_conduction_band_eV": 0.1, "kind": "probably a shallow donor"}], "formation_energy_with_fermi_level_at_valence_band_top_eV": {"+1": -0.99, "0": 1.25}, "formation_energy_with_fermi_level_in_mid_gap_eV": 0.18, "growth_for_these_energies": {"favours_the_defect": "most", "chemical_potentials_from_elements_at_0_K_eV": {"Li": -1.53}, "in_equilibrium_with": ["solid LiP₇ from the Materials Project"]}, "unpaired_electrons": {"+1": 0, "0": 1}}, "structure": {"cell": {"a": 7.134, "b": 11.684, "c": 12.376, "alpha": 105.01, "beta": 107.13, "gamma": 96.34}, "sites": [["P", "2i", 0.0042, 0.4296, 0.3366], ["P", "2i", 0.0362, 0.9495, 0.4209], ["P", "2i", 0.0379, 0.1029, 0.3457], ["P", "2i", 0.0369, 0.4732, 0.7955], ["P", "2i", 0.0467, 0.9887, 0.8463], ["P", "2i", 0.0822, 0.4172, 0.0656], ["P", "2i", 0.1193, 0.8342, 0.9082], ["P", "2i", 0.181, 0.2699, 0.1344], ["P", "2i", 0.2305, 0.6585, 0.3328], ["P", "2i", 0.2344, 0.8273, 0.6478], ["P", "2i", 0.2422, 0.7243, 0.7733], ["P", "2i", 0.2506, 0.1858, 0.6565], ["P", "2i", 0.2574, 0.7756, 0.2233], ["P", "2i", 0.2898, 0.3689, 0.3291], ["P", "2i", 0.2981, 0.2406, 0.8481], ["P", "2i", 0.3635, 0.0808, 0.9054], ["P", "2i", 0.3842, 0.6705, 0.089], ["P", "2i", 0.4038, 0.499, 0.129], ["P", "2i", 0.4627, 0.5449, 0.3249], ["P", "2i", 0.4889, 0.9737, 0.7723], ["P", "2i", 0.489, 0.0825, 0.65]], "relaxed_in": "r²SCAN+rVV10", "starting_structure": "a calculated one from the Materials Project"}, "ground_state": {"method": "r²SCAN+rVV10", "program": "our DFT code", "energy_above_hull_meV_per_atom": 0, "magnetic_order": "none"}, "notes_on_the_results": {"notes": ["Aligned by the mean electrostatic potential, HSE06's valence-band top lies 0.29 eV below r²SCAN+rVV10's, and its conduction-band bottom 0.22 eV above r²SCAN+rVV10's, whose gap is 1.84 eV with the supercell's settings. Unless it is said below, a deep level stays put while those edges move, so its depth changes by that edge's shift.", "At a charge of 0 the electron has a wide orbital made of the band's own states, so that electron's energy is counted from the conduction-band bottom, and moves with it from r²SCAN to HSE06.", "At a charge of +1, it has 4 P at 2.60 to 2.96 Å. At a charge of 0, with one unpaired electron and 38% of the atoms' spin on seven P, it has 5 P at 2.64 to 3.18 Å.", "From its element at 0 K, whatever else that would form, it costs 1.53 eV less.", "With the Fermi level at the valence-band top, the formation energy is 3.71 eV at a charge of −1. By these runs that charge is never stable, and in a larger cell the defect may not keep it.", "With the Fermi level less than 0.99 eV above the valence-band top its energy is below zero, so it would form until it had pushed the Fermi level back.", "The level (+1/0) is probably shallow, since nearly all of its depth is the correction for the cell's size. Only its likeliest places were calculated, so a lower one may have been missed. Only the nearest neighbours are listed, so longer bonds may be left out."], "on_the_method": {"known_error": "This sort of defect wasn't checked systematically, but donors' levels deeper than 0.1 eV were 0.4 eV from measured ones on average, and anion vacancies' 0.6 eV; formation energies were 0.5 eV off for Schottky and Frenkel pairs, nearly all in halides, and a like calculation of neutral oxygen vacancies was 0.8 eV off."}}, "run_times": {"this_property": ["Our DFT code, r²SCAN single point, 2 runs (42 atoms): 10 s (12 k-points) and 19 s (48 k-points) on 16 vCPUs (AMD EPYC).", "Our DFT code, r²SCAN single point with band energies, 4 runs (42 atoms, 12 k-points): from 16 s (bands at 15 k-points) to 51 s (bands at 74 k-points) on 16 vCPUs (AMD EPYC), summing to 2.4 min.", "Our DFT code, HSE06 single point with band energies (42 atoms, 6 k-points, bands at 8 k-points): 7.3 min on 32 vCPUs (AMD EPYC).", "Our DFT code, r²SCAN single point with band energies (42 atoms, 24 k-points, bands at 4 k-points): 14 s on 16 vCPUs (AMD EPYC).", "Our DFT code, r²SCAN DFPT Γ-point phonons, permittivity and Born charges with their ground state (42 atoms, 24 k-points, further k-points of its own for the field's response): 6.0 min on 16 vCPUs (AMD EPYC).", "pydefect, finite-size charge corrections, 8 runs: 3 to 4 s each on 4 vCPUs (AMD EPYC), summing to 26 s.", "Its runs, timed or not, include those on the perfect crystal, and any on an element, but not those behind its hull of competing phases."]}}